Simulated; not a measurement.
{"material": "amorphous Sb₂₂Te₆₅Se₁₃", "family": "selector and phase-change alloys", "design": {"base": "Te", "second": "Se", "second_percent": 13, "third": "Sb", "third_percent": 22, "fourth": null, "fourth_percent": 0}, "nominal_atomic_percent": {"Sb": 22.0, "Se": 13.0, "Te": 65.0}, "method": "One cell of this glass. A learned potential (a NEP) made a melt of about 100 atoms at 1400 K. The DFT code then cooled it on r²SCAN+rVV10's own forces, from 1200 to 300 K at 14 K/ps under 0.3 GPa, at Γ, with large-core PAW datasets, a cutoff of 300 eV, a smearing of 0.15 eV, steps of 10 fs and a loose convergence of the electrons. It then relaxed the atoms and the volume at 0 K, with its usual datasets. One cell's values scatter about the glass's. The load was chosen to bring six trial glasses near their measured densities when a learned potential cooled them. So fast a quench leaves more disorder than a real glass has, and the composition may really crystallise or unmix. The DFT code calculated the cells in r²SCAN+rVV10 at Γ, without spin. A cell counts as relaxed if no force is over 0.15 eV/Å. A learned potential proposes how the ions follow a strain or a field, and directions in which it slides are pinned. That can leave one cell's modulus a fifth too high. The moduli are Voigt's averages, an upper bound. Neighbours are counted within 0.4 Å of the sum of their covalent radii but not across four-membered rings, and their means are over the atoms. The mean bond length averages each kind of bond's median. The formation energy is from the elements' crystals, in the same build and at the same cutoff but on their own k-meshes, with no correction. The electrons' responses are plain r²SCAN's. ε∞ and the Born charges are by perturbation theory, on a shifted 2×2×2 mesh. The spectrum is the DFT code's, of independent electrons on a 2×2×2 mesh, with the empty bands raised by HSE06's shift. Tauc's line is fitted where α is 100,000 to 400,000 per cm. The index is at 1550 nm, from that spectrum alone. The index leaves out the defects' absorption, below the Tauc gap or under 0.25 eV in r²SCAN. From that cut up to the foot of the range of Tauc's fit, or to 0.2 eV above the cut if that is higher, ε₂ is capped by a curve of Tauc's form, (1 − cut/E)², which is scaled to meet the spectrum there, so that ε₂ falls to zero with no step. That shape is a choice. The cut, and the share of ε₂ that the cap keeps, are the whole glass's. A nearly gapless cell's index can be a fifth from the others'. In plain r²SCAN this cell's gap is 0.72 eV at Γ, but 0.40 eV on the spectrum's mesh, so a gap at Γ overstates its band gap.", "check_against_measurements": "None of these values has been checked against measurements.", "atoms_in_the_cell": {"Sb": 22, "Se": 13, "Te": 65}, "density_g_per_cm3": 5.549, "youngs_modulus_gpa": null, "mean_coordination": 2.34, "mean_bond_length_angstrom": 2.784, "formation_energy_ev_per_atom": 0.02, "static_dielectric_constant": 45.017, "refractive_index": 4.148, "tauc_gap_ev": 0.778, "bulk_modulus_gpa": null, "shear_modulus_gpa": null, "electronic_dielectric_constant": 16.799, "hse06_gap_between_levels_at_gamma_ev": 0.992, "failures": [], "structure_relaxed_by_dft": {"cubic_cell_side_angstrom": 15.313, "positions_angstrom": {"Sb": [[1.216, 3.841, 12.6], [8.448, 9.294, 14.028], [2.972, 11.133, 13.908], [7.29, 9.506, 7.433], [0.146, 0.924, 10.302], [6.468, 12.987, 15.185], [9.06, 5.094, 6.029], [4.443, 14.206, 4.419], [2.274, 0.398, 7.284], [1.952, 7.145, 1.477], [8.905, 4.632, 2.187], [12.109, 5.831, 10.262], [1.603, 6.926, 6.815], [11.57, 11.883, 14.971], [3.867, 7.661, 11.972], [5.811, 5.387, 0.068], [5.168, 3.662, 11.809], [12.21, 2.628, 12.276], [7.946, 1.21, 7.253], [0.841, 4.515, 3.865], [6.061, 1.489, 1.627], [5.877, 12.359, 11.558]], "Se": [[10.458, 4.579, 11.855], [5.812, 10.294, 13.133], [0.13, 6.992, 8.91], [6.736, 5.452, 12.954], [13.932, 4.048, 10.922], [3.637, 13.228, 12.54], [0.429, 8.566, 14.531], [3.561, 3.795, 13.834], [12.618, 7.843, 11.887], [1.329, 10.69, 2.315], [7.92, 6.667, 0.939], [3.159, 5.508, 3.238], [3.87, 5.915, 9.958]], "Te": [[14.856, 7.295, 3.941], [6.166, 3.344, 7.795], [14.198, 11.239, 12.95], [6.281, 1.046, 12.459], [13.866, 2.015, 6.486], [8.716, 8.16, 11.341], [13.72, 6.339, 15.183], [6.0, 10.945, 5.309], [1.41, 1.495, 3.471], [6.201, 14.269, 7.326], [9.509, 0.443, 13.305], [11.773, 0.883, 9.72], [10.338, 12.485, 7.237], [0.993, 7.432, 12.322], [14.04, 10.222, 2.536], [4.264, 7.204, 7.776], [1.42, 4.143, 6.636], [8.121, 2.764, 0.197], [14.775, 1.207, 1.32], [4.381, 0.092, 9.162], [4.716, 0.364, 14.691], [13.045, 13.325, 11.46], [11.951, 4.036, 15.181], [13.954, 13.581, 1.986], [13.638, 11.324, 5.103], [11.303, 8.549, 14.959], [4.344, 7.84, 0.096], [7.423, 14.384, 2.098], [9.383, 11.827, 13.251], [9.377, 15.132, 10.556], [4.758, 11.118, 9.262], [0.079, 1.22, 13.09], [13.039, 14.744, 6.038], [8.146, 7.33, 4.614], [9.616, 9.386, 5.813], [0.668, 4.746, 0.431], [12.328, 2.279, 2.018], [15.059, 9.575, 8.789], [10.992, 9.011, 2.402], [2.31, 2.696, 10.131], [7.49, 10.71, 1.453], [8.955, 6.387, 8.594], [11.832, 14.71, 14.466], [8.576, 11.465, 9.075], [2.39, 13.212, 6.072], [6.741, 4.069, 3.958], [1.438, 13.743, 9.615], [11.87, 14.581, 3.519], [2.704, 9.852, 10.631], [11.591, 3.113, 7.685], [12.914, 9.502, 7.03], [2.813, 14.591, 1.934], [14.184, 12.797, 8.97], [8.104, 3.994, 9.704], [11.883, 5.739, 5.987], [12.491, 6.024, 3.245], [11.036, 9.328, 10.459], [4.471, 8.776, 4.51], [3.98, 1.586, 5.175], [1.877, 9.712, 4.668], [4.116, 11.998, 1.187], [8.207, 1.649, 4.475], [0.58, 12.681, 14.589], [8.756, 13.744, 5.371], [9.952, 11.679, 2.252]]}}, "notes_on_the_results": {"why_null": "Values of youngs_modulus_gpa, bulk_modulus_gpa and shear_modulus_gpa that aren't known to be sound are left out."}, "run_times": ["melt and quench on a learned NEP in LAMMPS, and an anneal on PET-MAD-S 1.6, of which only 4 hot melts are used here, 6 runs (100 atoms): 1,063 to 1,409 s each on 4 vCPUs (AMD EPYC).", "r²SCAN+rVV10 dynamics in the DFT code, for one of a quench's four stages, 16 runs (100 atoms): 183 to 272 s each on one H100.", "r²SCAN+rVV10 relaxation, 4 runs (100 atoms): 225 to 1,189 s each on 8 vCPUs (AMD EPYC, Intel Xeon).", "r²SCAN optical spectrum and HSE06 levels in the DFT code, 4 runs (100 atoms): 143 to 305 s each on 16 vCPUs (AMD EPYC, Intel Xeon).", "r²SCAN+rVV10 elastic constants in the DFT code, with the ions' moves proposed by the learned potential PET-MAD-S 1.6, 4 runs (100 atoms): 372 to 537 s each on 16 vCPUs (Intel Xeon).", "r²SCAN response to a field in the DFT code, 4 runs (100 atoms): 27 to 46 s each on one H100.", "r²SCAN+rVV10 force constants in the DFT code, along moves proposed by the learned potential PET-MAD-S 1.6, 4 runs (100 atoms): 126 to 263 s each on 16 vCPUs (AMD EPYC, Intel Xeon)."]}